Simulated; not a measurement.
{"formula": "Ba3Pd2As3", "space_group": "Cmcm", "property": "plasma frequency and Fermi velocity", "method": {"name": "r²SCAN+rVV10", "program": "The DFT code and BoltzTraP2 26.3.1", "known_error": "In our tests on 28 metals, its plasma frequencies missed the measured ones by 13% in the median and were mostly too high, most of all in the magnets Fe and FeSn, at 1.7 and 2.6 times the measured."}, "notes": ["BoltzTraP2 interpolated the bands from 258 irreducible k-points. The sums over the Fermi surface are at 300 K, without spin–orbit coupling. The plasma frequency is Drude's, unscreened. All electrons are taken to have one mean free path λ, which isn't calculated. Correlations that make electrons heavier are left out."], "structure": {"cell": {"a": 4.419, "b": 11.797, "c": 16.606}, "sites": [["Ba", "4c", 0, 0.0537, 0.25], ["Ba", "8f", 0, 0.3504, 0.0932], ["Pd", "8f", 0, 0.3618, 0.6215], ["As", "4c", 0, 0.7622, 0.25], ["As", "8f", 0, 0.076, 0.0529]], "relaxed_in": "r²SCAN+rVV10", "starting_structure": "a calculated one from the Alexandria database"}, "values": {"plasma_frequency_eV": 1.96, "rms_fermi_velocity_1e5_m_per_s": 3.91, "resistivity_times_mean_free_path_1e-16_ohm_m2": 53.5, "lowest_plasma_frequency_eV": 0.47, "highest_plasma_frequency_eV": 3.01, "resistivity_times_mean_free_path_along_best_axis_1e-16_ohm_m2": 24.0, "resistivity_times_mean_free_path_along_worst_axis_1e-16_ohm_m2": 590}, "ground_state": {"method": "r²SCAN+rVV10", "program": "dft", "energy_above_hull_meV_per_atom": 28, "magnetic_order": "none"}, "notes_on_the_results": {"notes": ["The plasma frequency is 3.01 eV along a, 1.52 along c and 0.47 along b, with a root mean square of 1.96. On their own k-mesh, these sums have 0.26 states per eV and atom at the Fermi level.", "The resistivity times λ is 24.0 × 10⁻¹⁶ Ω m² along a, 78.7 along c and 590 along b, with a harmonic mean of 53.5."]}, "run_times": {"this_property": ["r²SCAN+rVV10 single point with band energies, 5 runs (16 atoms, 120 k-points): from 18 s (bands at 50 k-points) to 64 s (bands at 320 k-points) on 16 vCPUs (AMD EPYC), summing to 3.1 min.", "BoltzTraP2, band interpolation and Boltzmann transport, 3 runs (16 atoms, 7 bands): from 2 s (50 irreducible k-points) to 2 s (258 irreducible k-points) on 4 vCPUs (Intel Xeon), summing to 6 s.", "Together these used 50 vCPU-minutes."]}}